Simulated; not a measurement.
{"what": "the O 1s XPS line, atom by atom", "series": ["the O 1s line in this stack, by the atom's bonds and depth, with typical atoms of the commonest and the most unlike bondings", "the core lines of amorphous ZrO₂ between electrodes, by the electrode", "the O 1s line of O in each bonding at an interface, from that of the amorphous ZrO₂ there, by the stack"], "stack": "amorphous ZrO₂ between TiN(001) electrodes with 5.2 more O per nm²", "model": "The clean cell has 298 atoms and an area of 116 Å², with sides of 10.8 and 10.8 Å. It repeats the electrode and the oxide with no vacuum, so it's a shorted capacitor with two interfaces, whose outer planes of metal are 19.7 Å apart. The electrode is 5 atomic planes of rock-salt TiN(001). It has r²SCAN's lattice. The oxide has 6 O atoms beyond its formula for each interface. So thin a glass lies partly in layers along the electrodes. The learned potential PET-MAD melted the oxide and cooled it over 19 ps to its bulk's density, with springs that kept the electrode whole and the layers from mixing. r²SCAN took the lowest of 3 such stacks, tried 28 local disturbances on it (none of the last round lowered it by over 0.06 eV), and relaxed its atoms and period. It is one model, and a real interface has many structures. A barrier comes from a straight line through the oxide's inner potentials, extended towards the metal, though in a glass they can bend. ", "method": "XPS binding energies by ΔSCF in VASP 6.6.1, with plane waves to 420 eV and PAW potentials, in the meta-GGA r²SCAN, the meta-GGA LAK and the GGA PBEsol, each self-consistent. A binding energy is the total energy with one core electron taken from one atom, less the ground state's, with the atoms held. The valence electrons relax about the hole. The hole is spherical and has no spin, and the other core electrons are frozen, so there are no multiplets, spin–orbit splittings, satellites or widths. The structures were relaxed beforehand in our DFT code's r²SCAN. The runs have the one k-point (¼, ¼, 0), 0.2 eV of Gaussian smearing and no spin. The electron goes to the Fermi level, so the cell stays neutral. The hole's periodic images are removed by this study's own model of a Gaussian charge between grounded plates, with the oxide's calculated optical permittivity. The metal's electrons screen the hole, partly on its own atom, whose gain is counted in the bands within about 1 eV of the Fermi level. Holes are made only in the metal and within about 5.5 Å of it, since in so small a cell a further one and its images can pull the oxide's conduction band down to the Fermi level. The PAW files are N, O, Ti_sv and Zr_sv. Where mixing didn't settle, a run went on by direct minimisation, and any error from FEXCP is that first try's.", "known_errors": "Against measurements, this study's HSE06 values (r²SCAN's at metals) were off on average by 0.32 eV (28.4%) in 55 shifts of atoms at interfaces or defects (with the right sign in 50 of the 51 of 0.3 eV or more), 0.33 eV (12.1%) in 16 shifts between layers (with the right sign in 16 of the 16 of 0.3 eV or more) and 0.42 eV (42% of a typical shift of 1 eV) in 38 lines counted from another element's or from a metal's Fermi level. Our marks are 25% with nine right signs in ten for each of the first two groups, and 0.5 eV for the third. By those, the first misses. Without GeO₂'s values, whose miss led us to change Ge's PAW file, the first group was 0.29 eV (26.6%) off, and the first misses. 49 more measured values have no calculated one. A measured peak's assignment to a bonding is itself often inferred, and some were measured on another shell, as Ga's and Ge's 3d. Of the shifts in the first two groups, O's 12 were 0.50 eV (32.1%) off. As a test of the frozen core, HSE06's shifts between gas molecules were set against all-electron ΔSCF in PySCF: O 1s was, on average over 15 shifts, 0.02 eV (1%) off. The oxide's binding energies include this model's interface dipole, and are probably too high: against 18 measurements, such stacks' barriers for electrons in our DFT code's HSE06 were 0.8 eV off on average (25%) with oxidised interfaces and 1.3 eV (42%) with stoichiometric ones, mostly too low. In r²SCAN, in two stacks on Ru, a 4 × 4 mesh of k-points lowered the metal's line by 0.12 to 0.13 eV, which can be most of a metal atom's shift, and six of the oxide's by up to 0.06 eV (6% of a shift of 1 eV). In four stacks, twice the area moved eight of the oxide's lines by −0.07 to +0.12 eV. It raised most those whose hole draws part of an electron into the oxide, as happens where the barrier is low. ", "conventions": "A shift is positive where the binding energy is higher, and counts from a layer's mean line in the clean stack: O 1s from that of the amorphous ZrO₂. A mean line is that of the layer's regular inner atoms, with their mean initial state and the mean screening of up to three of them. In the oxide they are those 3 to 5.5 Å from the metal, which screens them more than it would a thick film, and so unevenly that this zero is uncertain by a few tenths of an eV. A shift's initial-state part is that of the core's Kohn–Sham level in the ground state, and its final-state part is the rest, which comes from how the hole is screened. Each binding energy is calculated as a difference from the same line in a gas, and put on an absolute scale by the measured O 1s at 539.9 eV in H₂O (as given in Huang, J. Chem. Theory Comput., 20, 7990, 2024). A shift uses no measured value. Bader charges are our DFT code's, in r²SCAN, without the hole. Atoms keep their numbers in the clean stack. A depth counts from the plane that divides two layers, which an interface's own atoms can lie on either side of.", "mean_lines": [{"line": "O 1s", "layer": "amorphous ZrO₂", "inner_atoms": 32, "of_which_a_hole_counts_in_the_mean": 3, "shift_eV": "the zero", "O 1s binding energy from the Fermi level, eV": {"r²SCAN": 530.0, "LAK": 529.97, "PBEsol": 530.13}, "standard_deviation_of_their_initial_state_shifts_in_PBEsol_eV": 0.21, "part of the line that is screening by the other layers, in the continuum model, eV": -0.31}], "atoms_with_a_hole": [{"atom": "O167", "place": "1.8 Å into the amorphous ZrO₂ from the electrode's outer plane at interface 1", "bonds_angstrom": {"Ti110": 1.897, "Ti128": 2.028, "Zr266": 2.111}, "bond_angles_degrees": [92, 109, 151], "bader_charge": -1.17, "O 1s shift, eV": {"r²SCAN": -0.47, "LAK": -0.47, "PBEsol": -0.42}, "parts_of_PBEsol's_shift_eV": {"initial_state": 0.17, "final_state": -0.59}, "O 1s binding energy from the Fermi level, eV": {"r²SCAN": 529.53, "LAK": 529.5, "PBEsol": 529.7}, "its_gain_of_electrons_with_the_hole_in_r²SCAN": -0.01}, {"atom": "O209", "place": "1.8 Å into the amorphous ZrO₂ from the electrode's outer plane at interface 1", "bonds_angstrom": {"Ti110": 1.882, "Ti109": 2.132, "Zr150": 2.31, "Zr231": 2.676}, "bader_charge": -1.18, "O 1s shift, eV": {"r²SCAN": -0.66, "LAK": -0.68, "PBEsol": -0.59}, "parts_of_PBEsol's_shift_eV": {"initial_state": 0.16, "final_state": -0.75}, "O 1s binding energy from the Fermi level, eV": {"r²SCAN": 529.34, "LAK": 529.29, "PBEsol": 529.54}, "its_gain_of_electrons_with_the_hole_in_r²SCAN": -0.01}, {"atom": "O292", "place": "3.9 Å into the amorphous ZrO₂ from the electrode's outer plane at interface 1", "bonds_angstrom": {"Zr231": 2.017, "Zr264": 2.04, "Zr275": 2.156}, "bond_angles_degrees": [106, 116, 118], "bader_charge": -1.27, "O 1s shift, eV": {"r²SCAN": -0.08, "LAK": -0.07, "PBEsol": -0.07}, "parts_of_PBEsol's_shift_eV": {"initial_state": -0.17, "final_state": 0.1}, "O 1s binding energy from the Fermi level, eV": {"r²SCAN": 529.92, "LAK": 529.9, "PBEsol": 530.06}, "its_gain_of_electrons_with_the_hole_in_r²SCAN": 0.0}, {"atom": "O234", "place": "4.0 Å into the amorphous ZrO₂ from the electrode's outer plane at interface 1", "bonds_angstrom": {"Zr170": 2.075, "Zr150": 2.211, "Zr195": 2.218}, "bond_angles_degrees": [97, 106, 138], "bader_charge": -1.32, "O 1s shift, eV": {"r²SCAN": -0.29, "LAK": -0.29, "PBEsol": -0.26}, "parts_of_PBEsol's_shift_eV": {"initial_state": -0.12, "final_state": -0.14}, "O 1s binding energy from the Fermi level, eV": {"r²SCAN": 529.71, "LAK": 529.68, "PBEsol": 529.87}, "its_gain_of_electrons_with_the_hole_in_r²SCAN": 0.0}, {"atom": "O132", "place": "4.1 Å into the amorphous ZrO₂ from the electrode's outer plane at interface 1", "bonds_angstrom": {"Zr175": 2.063, "Zr266": 2.125, "Zr208": 2.238, "Zr203": 2.534}, "bader_charge": -1.33, "O 1s shift, eV": {"r²SCAN": 0.21, "LAK": 0.2, "PBEsol": 0.21}, "parts_of_PBEsol's_shift_eV": {"initial_state": 0.17, "final_state": 0.04}, "O 1s binding energy from the Fermi level, eV": {"r²SCAN": 530.21, "LAK": 530.16, "PBEsol": 530.34}, "its_gain_of_electrons_with_the_hole_in_r²SCAN": 0.0}, {"atom": "O153", "place": "4.3 Å into the amorphous ZrO₂ from the electrode's outer plane at interface 2", "bonds_angstrom": {"Zr134": 1.908, "Zr238": 1.995}, "bond_angles_degrees": [160], "bader_charge": -1.23, "O 1s shift, eV": {"r²SCAN": -0.51, "LAK": -0.43, "PBEsol": -0.52}, "parts_of_PBEsol's_shift_eV": {"initial_state": -0.57, "final_state": 0.05}, "O 1s binding energy from the Fermi level, eV": {"r²SCAN": 529.48, "LAK": 529.53, "PBEsol": 529.61}, "its_gain_of_electrons_with_the_hole_in_r²SCAN": 0.0}, {"atom": "O230", "place": "2.0 Å into the amorphous ZrO₂ from the electrode's outer plane at interface 2", "bonds_angstrom": {"Ti12": 1.874, "Zr233": 2.141, "Zr226": 2.251}, "bond_angles_degrees": [104, 127, 129], "bader_charge": -1.27, "O 1s shift, eV": {"r²SCAN": 0.1, "LAK": 0.13, "PBEsol": 0.06}, "parts_of_PBEsol's_shift_eV": {"initial_state": 0.42, "final_state": -0.36}, "O 1s binding energy from the Fermi level, eV": {"r²SCAN": 530.1, "LAK": 530.1, "PBEsol": 530.19}, "its_gain_of_electrons_with_the_hole_in_r²SCAN": 0.0}, {"atom": "O199", "place": "2.0 Å into the amorphous ZrO₂ from the electrode's outer plane at interface 2", "bonds_angstrom": {"Ti13": 1.768, "Zr233": 2.011}, "bond_angles_degrees": [137], "bader_charge": -1.15, "O 1s shift, eV": {"r²SCAN": -0.31, "LAK": -0.25, "PBEsol": -0.32}, "parts_of_PBEsol's_shift_eV": {"initial_state": 0.11, "final_state": -0.43}, "O 1s binding energy from the Fermi level, eV": {"r²SCAN": 529.69, "LAK": 529.72, "PBEsol": 529.81}, "its_gain_of_electrons_with_the_hole_in_r²SCAN": 0.0}], "agreement_of_the_functionals_on_those_shifts": {"margin": 0.1, "all methods": {"on_each_atom's_sign": {"agree": 6, "disagree": 0, "too_close_to_tell": 2}, "on_each_pair's_order": {"agree": 23, "disagree": 0, "too_close_to_tell": 5}}, "LAK against r²SCAN": {"on_each_atom's_sign": {"agree": 6, "disagree": 0, "too_close_to_tell": 2}, "on_each_pair's_order": {"agree": 25, "disagree": 0, "too_close_to_tell": 3}, "mean_difference": 0.0188, "mean_absolute_difference_as_percent_of_the_mean_size": 8.0, "mean_absolute_difference_in_changes_between_atoms_as_percent_of_their_mean_size": 11.1}, "PBEsol against r²SCAN": {"on_each_atom's_sign": {"agree": 6, "disagree": 0, "too_close_to_tell": 2}, "on_each_pair's_order": {"agree": 24, "disagree": 0, "too_close_to_tell": 4}, "mean_difference": 0.0125, "mean_absolute_difference_as_percent_of_the_mean_size": 8.4, "mean_absolute_difference_in_changes_between_atoms_as_percent_of_their_mean_size": 11.6}}, "PBEsol's initial-state shifts of all the O atoms, with no hole": [{"layer": "amorphous ZrO₂", "bonded_to": "two Ti and one Zr", "atoms": 1, "mean_eV": 0.17}, {"layer": "amorphous ZrO₂", "bonded_to": "two Ti and two Zr", "atoms": 2, "mean_eV": 0.17, "range_eV": [0.16, 0.19]}, {"layer": "amorphous ZrO₂", "bonded_to": "one Ti and one Zr", "atoms": 2, "mean_eV": 0.08, "range_eV": [0.06, 0.11]}, {"layer": "amorphous ZrO₂", "bonded_to": "two Zr and one Ti", "atoms": 22, "mean_eV": 0.26, "range_eV": [0.01, 0.45]}, {"layer": "amorphous ZrO₂", "bonded_to": "three Zr and one Ti", "atoms": 1, "mean_eV": 0.68}, {"layer": "amorphous ZrO₂", "bonded_to": "two Zr", "atoms": 2, "mean_eV": -0.36, "range_eV": [-0.57, -0.15]}, {"layer": "amorphous ZrO₂", "bonded_to": "three Zr", "atoms": 44, "mean_eV": -0.1, "range_eV": [-0.5, 0.22]}, {"layer": "amorphous ZrO₂", "bonded_to": "four Zr", "atoms": 42, "mean_eV": 0.12, "range_eV": [-0.23, 0.49]}], "median minutes for one hole on 32 CPUs, with each functional starting from the last one's orbitals": {"PBEsol": 11.9, "r²SCAN": 7.6, "LAK": 6.5}, "run_times": ["single points of the ground state in VASP, in PBEsol, then r²SCAN, then LAK (298 atoms): 1,364 s on 32 vCPUs (AMD EPYC).", "single points with a core hole in VASP, in PBEsol, then r²SCAN, then LAK, 8 runs (298 atoms): 994 to 2,017 s each on 32 vCPUs (AMD EPYC, Intel Xeon)."]}